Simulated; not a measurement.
{"material": "amorphous Si₄₄Al₃₃Ca₂₃ oxynitride with 50% N", "family": "silicate glasses and oxynitrides", "design": {"base": "Si", "second": "Al", "second_percent": 33, "third": "Ca", "third_percent": 23, "fourth": null, "fourth_percent": 0, "nitrogen": 50}, "nominal_atomic_percent": {"Al": 14.45, "Ca": 10.07, "N": 28.11, "O": 28.11, "Si": 19.26}, "method": "One cell of this glass, which learned potentials quenched from the melt and DFT then relaxed. One cell's values scatter about the glass's. Springs kept the hot anions from pairing. So fast a quench leaves more disorder than a real glass has, and the composition may really crystallise or unmix. VASP then calculated the cells in r²SCAN+rVV10 at one k-point, without spin. A cell counts as relaxed if no force is over 0.15 eV/Å. A learned potential proposes how the ions follow a strain or a field, and directions in which it slides are pinned. That can leave one cell's modulus a fifth too high. The moduli are Voigt's averages, an upper bound. Neighbours are counted within 1.32 times the cation's usual distance to its three nearest anions, and their means are over the cations. The mean bond length averages each kind of bond's median. The formation energy is from the elements' crystals and molecules, whose runs had their own cutoff and k-meshes, with no correction. The electrons' responses are plain r²SCAN's. The spectrum is of independent electrons on a finer mesh, with the empty bands raised by HSE06's shift. Tauc's line is fitted where α is 30,000 to 200,000 per cm, and no gap is given where it ends well below the cells' lowest transitions. The index is at 633 nm, from ε∞ in a finite field, with that spectrum's dispersion.", "check_against_measurements": {"summary": "Against measurements on dense films and bulk glasses of oxides and oxynitrides, this method's mean error, and its root-mean-square error in a change, were: density 1% low and 5% (45 cases); Young's modulus 18% low and 21% (29 cases); index 1% high and 3% (34 cases); dielectric constant κ 3% low and 37% (76 cases); Tauc gap 13% low and 23% (31 cases, and 1 with no value). Over amorphous materials of all sorts, they were 1% high and 2% for 50 bond lengths, and 1% high and 13% for 53 coordination numbers. No formation energy or thermal conductivity was compared.", "properties": {"density": {"bar": "met", "least_change_taken_as_resolved": "12%"}, "Young's modulus": {"bar": "missed, with an error in a change of 21% (23% among films), against a bar of 11% and 64% for predicting no change", "least_change_taken_as_resolved": "26%"}, "refractive index": {"bar": "missed, with an error in a change of 4.1% among films, against a bar of 3.5% and 19% for predicting no change", "least_change_taken_as_resolved": "7%"}, "dielectric constant κ": {"bar": "missed, with an error in a change of 37% (45% among films), against a bar of 15% and 90% for predicting no change", "least_change_taken_as_resolved": "45%"}, "Tauc gap": {"bar": "missed, with an error in a change of 23%, against a bar of 9% and 39% for predicting no change", "least_change_taken_as_resolved": "26%"}, "mean bond length": {"bar": "missed, with an error in a change of 2.7% among films, against a bar of 2% and 22% for predicting no change", "least_change_taken_as_resolved": "4%"}, "mean coordination number": {"bar": "missed, with an error in a change of 13% (15% among films), against a bar of 10% and 69% for predicting no change", "least_change_taken_as_resolved": "17%"}}}, "atoms_in_the_cell": {"Al": 14, "Ca": 11, "N": 28, "O": 28, "Si": 19}, "density_g_per_cm3": 2.934, "youngs_modulus_gpa": 135.078, "mean_coordination": 4.636, "mean_bond_length_angstrom": 2.011, "formation_energy_ev_per_atom": -2.19, "bulk_modulus_gpa": 86.239, "shear_modulus_gpa": 54.513, "failures": [], "structure_from_the_learned_potential": {"cubic_cell_side_angstrom": 10.754, "positions_angstrom": {"Al": [[8.071, 0.648, 1.407], [9.418, 4.003, 6.126], [5.407, 7.912, 3.839], [8.007, 1.756, 6.605], [6.82, 10.22, 3.907], [1.122, 10.006, 10.722], [10.599, 1.936, 0.804], [10.222, 5.014, 1.152], [3.77, 10.194, 10.639], [5.317, 1.835, 6.583], [4.825, 4.953, 10.601], [3.744, 10.592, 4.66], [7.209, 8.979, 0.181], [3.217, 6.849, 9.026]], "Ca": [[2.422, 6.9, 1.472], [7.296, 5.48, 2.306], [0.992, 9.149, 4.602], [5.696, 9.019, 7.283], [0.969, 4.483, 8.532], [9.119, 6.995, 5.095], [4.105, 4.753, 3.032], [5.45, 2.245, 1.19], [2.143, 2.147, 5.602], [9.104, 8.888, 8.217], [7.666, 3.354, 9.489]], "N": [[4.785, 0.673, 9.57], [4.414, 6.759, 10.388], [9.168, 3.04, 7.711], [4.857, 6.94, 2.414], [1.801, 5.372, 3.51], [2.617, 2.545, 9.934], [7.959, 5.161, 6.089], [1.925, 7.169, 5.797], [5.501, 5.141, 6.687], [8.559, 9.628, 1.219], [10.602, 1.268, 9.777], [6.972, 5.458, 9.004], [7.381, 8.363, 3.618], [0.601, 2.733, 3.749], [0.144, 4.927, 5.491], [9.41, 6.798, 9.306], [0.549, 3.662, 0.563], [5.012, 9.71, 3.682], [1.071, 2.061, 7.661], [6.562, 0.559, 2.427], [6.614, 1.092, 7.694], [4.076, 2.769, 7.523], [9.387, 0.474, 7.182], [5.402, 9.22, 0.727], [7.116, 7.172, 0.464], [3.88, 0.429, 1.486], [2.888, 9.711, 5.906], [9.313, 1.752, 2.11]], "O": [[5.185, 3.333, 9.876], [9.81, 4.956, 2.882], [10.156, 0.312, 4.41], [1.453, 6.739, 9.345], [8.619, 4.927, 0.352], [4.421, 1.337, 5.198], [2.334, 0.451, 3.685], [3.136, 4.771, 0.65], [4.737, 7.713, 5.469], [2.212, 10.742, 9.509], [2.485, 9.012, 0.508], [10.064, 8.172, 3.18], [9.013, 2.536, 5.028], [7.328, 1.243, 10.528], [3.262, 5.181, 8.375], [7.088, 9.692, 9.291], [5.713, 4.427, 1.286], [7.71, 0.006, 5.317], [2.788, 2.658, 1.971], [6.127, 4.606, 4.001], [0.192, 6.599, 0.814], [9.779, 8.946, 5.931], [1.141, 0.647, 1.268], [3.735, 7.979, 7.812], [7.289, 7.521, 7.156], [2.916, 4.511, 5.854], [6.633, 2.786, 5.852], [10.744, 8.904, 10.022]], "Si": [[4.168, 2.276, 9.157], [0.066, 7.265, 10.069], [3.245, 8.112, 6.203], [5.35, 7.438, 0.859], [6.953, 5.929, 7.391], [2.487, 1.032, 2.189], [6.534, 4.393, 5.515], [1.758, 5.646, 5.217], [8.036, 6.182, 10.09], [0.388, 4.4, 3.752], [9.317, 10.467, 5.703], [1.512, 1.45, 9.174], [9.923, 1.882, 3.734], [4.01, 4.454, 7.131], [10.189, 1.693, 8.056], [8.69, 8.661, 2.573], [5.191, 10.307, 2.079], [2.217, 3.455, 0.606], [6.47, 0.506, 9.254]]}}, "structure_relaxed_by_dft": {"cubic_cell_side_angstrom": 10.746, "positions_angstrom": {"Al": [[8.051, 0.658, 1.408], [9.406, 3.998, 6.117], [5.412, 7.89, 3.841], [7.996, 1.76, 6.597], [6.798, 10.208, 3.898], [1.122, 10.001, 10.717], [10.581, 1.939, 0.806], [10.217, 5.017, 1.164], [3.763, 10.187, 10.612], [5.309, 1.825, 6.569], [4.83, 4.943, 10.599], [3.736, 10.585, 4.656], [7.21, 8.98, 0.18], [3.227, 6.845, 9.028]], "Ca": [[2.439, 6.897, 1.462], [7.296, 5.437, 2.317], [0.994, 9.136, 4.614], [5.717, 9.017, 7.284], [0.95, 4.535, 8.453], [9.104, 6.998, 5.092], [4.096, 4.737, 3.033], [5.428, 2.228, 1.171], [2.15, 2.147, 5.597], [9.115, 8.882, 8.205], [7.651, 3.356, 9.492]], "N": [[4.78, 0.676, 9.561], [4.425, 6.744, 10.386], [9.146, 3.043, 7.699], [4.854, 6.926, 2.412], [1.793, 5.377, 3.51], [2.618, 2.543, 9.934], [7.953, 5.16, 6.083], [1.934, 7.165, 5.816], [5.503, 5.129, 6.695], [8.558, 9.637, 1.227], [10.585, 1.287, 9.767], [6.969, 5.458, 9.011], [7.372, 8.355, 3.614], [0.603, 2.728, 3.748], [0.156, 4.918, 5.508], [9.419, 6.779, 9.293], [0.55, 3.66, 0.587], [4.989, 9.686, 3.673], [1.065, 2.071, 7.649], [6.539, 0.553, 2.418], [6.605, 1.088, 7.679], [4.059, 2.762, 7.507], [9.375, 0.482, 7.167], [5.399, 9.21, 0.722], [7.133, 7.173, 0.485], [3.857, 0.417, 1.479], [2.892, 9.711, 5.922], [9.291, 1.77, 2.11]], "O": [[5.179, 3.336, 9.849], [9.799, 4.958, 2.896], [10.135, 0.309, 4.395], [1.467, 6.74, 9.348], [8.62, 4.921, 0.358], [4.411, 1.345, 5.174], [2.324, 0.439, 3.684], [3.145, 4.764, 0.653], [4.744, 7.704, 5.473], [2.202, 10.745, 9.499], [2.488, 8.999, 0.49], [10.056, 8.148, 3.177], [8.997, 2.543, 5.017], [7.321, 1.241, 10.515], [3.247, 5.183, 8.357], [7.084, 9.685, 9.279], [5.72, 4.4, 1.284], [7.691, 10.733, 5.311], [2.793, 2.659, 1.979], [6.11, 4.592, 3.999], [0.198, 6.599, 0.822], [9.78, 8.938, 5.928], [1.131, 0.646, 1.263], [3.758, 7.974, 7.819], [7.302, 7.515, 7.16], [2.937, 4.509, 5.827], [6.622, 2.781, 5.847], [10.737, 8.901, 10.015]], "Si": [[4.159, 2.271, 9.142], [0.074, 7.26, 10.066], [3.258, 8.112, 6.214], [5.357, 7.431, 0.862], [6.953, 5.921, 7.394], [2.475, 1.031, 2.19], [6.53, 4.39, 5.513], [1.764, 5.649, 5.216], [8.042, 6.18, 10.091], [0.389, 4.398, 3.76], [9.301, 10.458, 5.695], [1.502, 1.464, 9.167], [9.91, 1.885, 3.727], [4.008, 4.448, 7.123], [10.173, 1.705, 8.048], [8.68, 8.641, 2.562], [5.168, 10.292, 2.075], [2.214, 3.456, 0.604], [6.464, 0.508, 9.241]]}}, "run_times": ["melt and quench on the learned potential PET-MAD-S 1.6 (with VASP's single points, to correct its pressure), 6 runs (100 to 103 atoms): 3,929 to 4,127 s each on 4 vCPUs (Intel Xeon).", "r²SCAN+rVV10 relaxation in VASP, 6 runs (100 to 103 atoms): 250 to 612 s each on 16 vCPUs (AMD EPYC, Intel Xeon).", "r²SCAN response to a field in VASP, 4 runs (100 to 103 atoms): 669 to 909 s each on 16 vCPUs (Intel Xeon).", "r²SCAN+rVV10 force constants in VASP, 4 runs (100 to 103 atoms): 383 to 806 s each on 16 vCPUs (AMD EPYC, Intel Xeon).", "r²SCAN+rVV10 elastic constants in VASP, 6 runs (100 to 103 atoms): 659 to 1,356 s each on 16 vCPUs (AMD EPYC, Intel Xeon).", "HSE06 levels in VASP, 4 runs (100 to 103 atoms): 157 to 243 s each on 16 vCPUs (AMD EPYC).", "r²SCAN optical spectrum in VASP, 4 runs (100 to 103 atoms): 389 to 1,076 s each on 16 vCPUs (AMD EPYC, Intel Xeon)."]}